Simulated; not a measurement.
{"formula": "Ca2As2O7", "space_group": "C2/m", "property": "dielectric response", "method": {"name": "r²SCAN perturbation theory, at 0 K", "program": "dft", "known_error": "In our tests against measurements, in r²SCAN, electronic permittivities of main-group and closed-shell compounds were typically 4% too high (65 crystals)."}, "notes": ["The indices and the reflectance, at normal incidence, hold well below the gap and above the vibrations, and the polarisability is by Clausius and Mossotti's relation. A single permittivity is a mean over directions, and the single index and the reflectance follow from the mean electronic permittivity. The principal indices are listed lowest first, and the birefringence is their spread.", "Tensors have x along a and y in the plane of a and b, and a Born tensor is that of the atom at its site's listed position, with a row for each direction of the field. An element's sites are numbered in the structure's order.", "The listed frequencies are harmonic, at Γ and transverse, with each degenerate set given once, and a negative one is imaginary. Stability away from Γ wasn't calculated.", "The remaining notes are on the crystal's structure and ground state.", "A real form can lie above another if it is made at high pressure or temperature. DFT can also misrank two forms, as r²SCAN puts rutile above anatase, and hcp Co above bcc.", "The gap in r²SCAN is typically 20 to 30% too narrow, by our tests."], "caution": "The crystal's structure or ground state is in some doubt; see the notes after the results.", "structure": {"cell": {"a": 7.064, "b": 9.321, "c": 4.909, "beta": 101.5}, "sites": [["Ca", "4g", 0, 0.3067, 0], ["As", "4i", 0.226, 0, 0.4092], ["O", "2c", 0, 0, 0.5], ["O", "4i", 0.381, 0, 0.7135], ["O", "8j", 0.2341, 0.1494, 0.2237]], "relaxed_in": "r²SCAN", "starting_structure": "a calculated one from the Materials Project"}, "values": {"static_permittivity": null, "electronic_permittivity": 2.89, "ionic_permittivity": null, "refractive_index": 1.7, "principal_refractive_indices": [1.684, 1.685, 1.729], "birefringence": 0.045, "reflectance_below_the_gap": 0.067, "electronic_polarisability_Å3_per_formula_unit": 14.6, "static_permittivity_tensor": null, "electronic_permittivity_tensor": [[2.99, 0, 0], [0, 2.84, 0], [0, 0, 2.84]], "born_charges_e": [{"site": "Ca", "mean": 2.5, "tensor": [[2.46, 0, 0.08], [0, 2.57, 0], [0.09, 0, 2.46]]}, {"site": "As", "mean": 3.75, "tensor": [[4.45, 0, -0.19], [0, 3.31, 0], [-0.19, 0, 3.49]]}, {"site": "O1", "mean": -2.09, "tensor": [[-4.14, 0, 0.84], [0, -0.94, 0], [0.81, 0, -1.18]]}, {"site": "O2", "mean": -1.75, "tensor": [[-1.67, 0, -0.62], [0, -1.43, 0], [-0.46, 0, -2.16]]}, {"site": "O3", "mean": -1.72, "tensor": [[-1.58, -0.09, 0.16], [0.04, -1.98, 0.61], [0.07, 0.63, -1.6]]}], "infrared_active_frequencies_cm-1": [-59, -32, 168, 208, 234, 287, 296, 337, 367, 389, 437, 797, 843, 852, 933], "permittivity_that_each_adds": null, "other_optical_frequencies_cm-1": [124, 149, 151, 207, 250, 298, 303, 314, 338, 369, 414, 467, 863, 866, 875], "highest_polar_longitudinal_frequency_cm-1": 982}, "ground_state": {"method": "r²SCAN", "program": "dft", "energy_above_hull_meV_per_atom": 9, "magnetic_order": "none"}, "notes_on_the_results": {"notes": ["The static permittivity is too unsure to count as a result. A vibration at Γ is imaginary, at 59i cm⁻¹, so in r²SCAN the crystal would distort, unless zero-point motion or heat holds it. The ions' response holds only at a minimum. Moving the atoms along the vibration at 59i cm⁻¹ would lower the space group to C2. From the electrons and the real vibrations alone, the static permittivity would be 5.80 along b, and from 6.56 to 9.04 in the plane of a and c, with a mean of 7.13.", "The lowest optical vibration's kinetic energy is 92% O, and the highest one's 98% O.", "By site, the lowest vibration's kinetic energy is 75% O1 and 13% O3.", "The structure's symmetry forbids piezoelectricity.", "The remaining notes are on the crystal's structure and ground state.", "The crystal lies 9 meV per atom above another structure of this formula, one built by analogy with a form of Ca₂V₂O₇, in space group P-1."]}, "run_times": {"this_property": ["r²SCAN DFPT Γ-point phonons, permittivity and Born charges with their ground state (11 atoms, 60 k-points, further k-points of its own for the field's response): 19 s on 16 vCPUs (AMD EPYC)."]}}